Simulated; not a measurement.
{"what": "The passage of one Ir atom through monolayer 1H-MoS₂ with two S vacancies, one in each face and as close as they can be, at 2% biaxial tension.", "series": ["Metals through monolayer 1H-MoS₂ with two S vacancies, one in each face and as close as they can be, at 2% biaxial tension (the metal changes)", "Ir through monolayer 1H-MoS₂ with two S vacancies, one in each face and as close as they can be, under biaxial tension (the strain changes)"], "method": "Plane-wave PAW DFT in our DFT code, with a smooth cutoff about 570 eV, Gaussian smearing of 0.01 eV, a dipole correction and a search for lower electronic states at each minimum and top. Structures, and every value that names no other method, are from r²SCAN+rVV10 on Γ alone, at its own lattice constant. The values of HSE06+rVV10, rev-vdW-DF2, RPBE are single points at those structures, and not their own minima or saddles. HSE06's rVV10 has our DFT code's own fitted damping. RPBE has no dispersion. Each value under energies includes the change that r²SCAN+rVV10 gave on a Γ-centred 3×3 k-mesh. The periodic cell is neutral, with one guest, and the sheet free-standing, with no substrate, metal film or field. Energies are static, with no zero-point or thermal terms, and with collinear spin and no spin–orbit coupling.", "search": "The learned potential PET-MAD-S 1.6 proposed the structures: it dropped the atom on up to ten spots of each face (or of one, where they're alike) and put it at 16 random places in the sheet, all within 2.5 Å of the defect's middle, and relaxed 8 ways through, of which 1 had its minima relaxed in DFT. The minima and tops given here were then relaxed in r²SCAN+rVV10, with every atom free and the cell fixed, the tops by a climbing elastic band. The atom was also dropped into the widest channel, and straight over the potential's best landing, in r²SCAN+rVV10 itself. The path is the lowest over all those hops, which may be joined through copies by symmetry. Hops that looked far lower than the highest weren't climbed. No path was tried on which the atom stays behind in place of one of the sheet's, so a lower route may exist. The landings and the path were chosen on the coarser k-mesh. In choosing the deepest minimum, one more within 0.15 eV of the lowest was also compared on the finer one.", "lab_check": "The barriers are unchecked, as we found no measured one for a metal's passage through a known opening. Against related measurements, mostly on supported sheets or bulk crystals, r²SCAN+rVV10 missed two of our marks. Taking a top under the free atom's energy plus 0.3 eV as passable, it gave 4 of 5 reported outcomes (3 of them inferred with DFT's help), but not the only one that was blocked, Au at bilayer silica. For K on graphene it gave a binding 46% (0.46 eV) stronger, and a height just over 7% lower, than those on graphite, against marks of 25% and 7%. It met our marks on 6 bond lengths in graphene's holes (1.2% off on average; 4 are EXAFS fits of N-doped carbon powders) and on adatoms' sites and magnetism (5 of 6 right, but not Co's site).", "known_errors": "The search can miss a lower path or minimum. A second one, with other random starts and twice the effort, moved 5 of 58 random cases' barriers by over 0.1 eV: one down by 0.4 eV (53%), and four up by 8 to 14%. Another learned potential led DFT to a barrier over 0.1 eV lower in 2 of 27 (by 4 to 5%), and to such a deeper minimum in 1 of 28 (by 7% of its binding). Cells about twice as large moved 10 barriers by 0.05 eV on average (1.5% of their mean, but 45% of the smallest), and their binding energies by up to 7%, though the cases that depend most on the k-mesh weren't among them. In 4 cases VASP, on the same structures, differed by up to 0.02 eV in the barrier (at most 8%) and up to 0.13 eV in the binding energy (29% of that one).", "definitions": "A minimum counts if the guest has pulled none of the sheet's atoms from its place and lies within 3.3 Å of the defect's axis, or else only where no other was found. A landing is the lowest such one that an atom dropped from that side relaxed into, which can lie within the sheet, or at which the proposed paths stopped at over 2.1 Å from the middle on that side, if the way from there has the same top. A barrier is the path's top over that landing, so it leaves out the energy to get away again afterwards. The binding energy is the free atom's and the empty sheet's, less that of the deepest minimum that counts, which needn't lie on the path. A height is over the sheet's middle plane, as that lies about the atom. The solid metal is fcc Ir.", "empty_sheet": {"cell": "Mo27S52", "unstrained_lattice_constant_A": 3.172, "faces_are_alike": true, "widest_straight_channel_radius_to_the_nuclei_A": 1.77, "cell_moment_muB": {"r²SCAN+rVV10": 0.0, "HSE06+rVV10": 0.0, "rev-vdW-DF2": 0.0, "RPBE": 0.0}, "highest_filled_and_lowest_empty_level_from_the_upper_vacuum_eV": {"r²SCAN+rVV10": [-5.95, -5.02], "HSE06+rVV10": [-6.26, -4.85]}, "about": "This is the lowest form that was found from starts near the plain cut. One whose atoms have hopped to other sites could be lower.", "largest_move_as_the_opening_relaxed_A": 0.18}, "free_atom_moment_muB": {"r²SCAN+rVV10": 3.0, "HSE06+rVV10": 3.0, "rev-vdW-DF2": 3.0, "RPBE": 3.0}, "outcome": "In r²SCAN+rVV10 the opening holds the atom 2.5 eV more tightly than the perfect sheet does, so getting away costs more than passing.", "energies": {"barrier_from_above_eV": {"r²SCAN+rVV10": 0.71, "HSE06+rVV10": 0.59, "rev-vdW-DF2": 0.75, "RPBE": 1.05}, "binding_energy_eV": {"r²SCAN+rVV10": 5.78, "HSE06+rVV10": 5.73, "rev-vdW-DF2": 5.96, "RPBE": 4.75}, "top_over_the_free_atom_eV": {"r²SCAN+rVV10": -5.07, "HSE06+rVV10": -5.14, "rev-vdW-DF2": -5.22, "RPBE": -3.7}, "deepest_minimum_over_the_solid_metal_eV": {"r²SCAN+rVV10": 1.81}, "top_over_the_solid_metal_eV": {"r²SCAN+rVV10": 2.51}, "deepest_minimum_over_an_adatom_on_the_perfect_sheet_eV": {"r²SCAN+rVV10": -2.46, "HSE06+rVV10": -2.58, "rev-vdW-DF2": -2.4, "RPBE": -2.19}, "top_over_an_adatom_on_the_perfect_sheet_eV": {"r²SCAN+rVV10": -1.75, "HSE06+rVV10": -1.99, "rev-vdW-DF2": -1.65, "RPBE": -1.14}}, "agreement": {"barrier_from_above": "The 4 functionals span 0.46 eV (65% of r²SCAN+rVV10's value), and agree on the sign.", "binding_energy": "The 4 functionals span 1.21 eV (21% of r²SCAN+rVV10's value), and agree on the sign.", "top_over_the_free_atom": "The 4 functionals span 1.52 eV (30% of r²SCAN+rVV10's value), and agree on the sign."}, "rates": {"about": "log₁₀ of the passages a second of an atom at the upper landing, by Arrhenius's law with an assumed, and not calculated, attempt frequency of 10¹³ per second. It leaves out getting away on the far side, and the atom's leaving by easier ways.", "at_100_C": {"r²SCAN+rVV10": 3.4, "HSE06+rVV10": 5.0, "rev-vdW-DF2": 2.9, "RPBE": -1.2, "spread_in_decades": 6.2}, "at_400_C": {"r²SCAN+rVV10": 7.7, "HSE06+rVV10": 8.6, "rev-vdW-DF2": 7.4, "RPBE": 5.1, "spread_in_decades": 3.4}}, "landing_from_above": {"height_A": 1.62, "nearest_neighbours_A": {"Mo": [2.49, 2.49, 2.49]}, "guest_hirshfeld_moment_muB": 0.68, "guest_bader_charge_e": -0.51, "largest_move_of_a_sheet_atom_A": 0.22, "cell_moment_muB": {"r²SCAN+rVV10": 1.0, "HSE06+rVV10": 1.0, "rev-vdW-DF2": 1.0, "RPBE": 1.0}, "highest_filled_and_lowest_empty_level_from_the_upper_vacuum_eV": {"r²SCAN+rVV10": [-5.63, -4.94], "HSE06+rVV10": [-5.95, -4.83]}}, "top_of_the_path": {"height_A": -0.01, "nearest_neighbours_A": {"Mo": [2.29, 2.29, 2.31]}, "guest_hirshfeld_moment_muB": 0.08, "guest_bader_charge_e": -0.73, "largest_move_of_a_sheet_atom_A": 0.63, "cell_moment_muB": {"r²SCAN+rVV10": 1.0, "HSE06+rVV10": 1.0, "rev-vdW-DF2": 1.0, "RPBE": 1.0}, "highest_filled_and_lowest_empty_level_from_the_upper_vacuum_eV": {"r²SCAN+rVV10": [-5.88, -5.67], "HSE06+rVV10": [-6.17, -5.69]}, "energy_of_bending_the_sheet_alone_eV": 2.85}, "path": {"about": "From above to below, in r²SCAN+rVV10, without the finer mesh. Energies count from the landing from above, and the images' include the smearing's entropy.", "steps": [{"minimum_eV": 0.0, "height_A": 1.62, "nearest_neighbours_A": {"Mo": [2.49, 2.49, 2.49]}}, {"hop": "climbed", "top_eV": 0.22, "images_height_A": [1.62, 1.45, 1.28, 0.94, 0.76], "images_eV": [0.0, 0.07, 0.22, 0.08, 0.01], "images_cell_moment_muB": [1.0, 1.0, 1.0, 1.0, 1.0]}, {"minimum_eV": 0.01, "height_A": 0.76, "nearest_neighbours_A": {"Mo": [2.34, 2.34, 2.35]}}, {"hop": "climbed", "top_eV": 0.69, "images_height_A": [0.76, 0.5, -0.01, -0.52, -0.76], "images_eV": [0.01, 0.26, 0.69, 0.19, 0.01], "images_cell_moment_muB": [1.0, 1.0, 1.0, 1.0, 1.0]}, {"minimum_eV": 0.01, "height_A": -0.76, "nearest_neighbours_A": {"Mo": [2.34, 2.34, 2.35]}}, {"hop": "a copy of another by symmetry", "top_eV": 0.22, "images_height_A": [-0.76, -0.94, -1.28, -1.45, -1.62], "images_eV": [0.01, 0.08, 0.22, 0.07, 0.0], "images_cell_moment_muB": [1.0, 1.0, 1.0, 1.0, 1.0]}, {"minimum_eV": 0.0, "height_A": -1.62, "nearest_neighbours_A": {"Mo": [2.49, 2.49, 2.49]}}], "crosses_this_far_from_the_axis_A": 0.1}, "structures": {"about": "Cartesian positions in Å, from r²SCAN+rVV10, of the guest and of 24 of the sheet's atoms about its way.", "cell": [[14.561, 8.407, 0.0], [-14.561, 8.407, 0.0], [0.0, 0.0, 17.0]], "empty": ["Mo 3.17 -1.83 0.00", "Mo 1.47 0.85 0.00", "S 3.11 0.02 1.53", "S 3.11 0.02 -1.53", "Mo 4.81 0.94 0.00", "Mo -1.47 0.85 0.00", "Mo -3.22 3.69 0.00", "S -1.57 2.69 1.53", "S -1.57 2.69 -1.53", "Mo 0.00 3.67 0.00", "S 1.57 2.69 1.53", "S 1.57 2.69 -1.53", "Mo 3.22 3.69 0.00", "Mo -1.59 -4.63 0.00", "Mo -3.17 -1.83 0.00", "S -1.54 -2.71 1.53", "S -1.54 -2.71 -1.53", "Mo 1.59 -4.63 0.00", "Mo 0.00 -1.69 0.00", "S 1.54 -2.71 1.53", "S 1.54 -2.71 -1.53", "Mo -4.81 0.94 0.00", "S -3.11 0.02 1.53", "S -3.11 0.02 -1.53"], "landing_from_above": ["Ir 0.00 0.00 1.64", "Mo 3.21 -1.85 0.03", "Mo 1.66 0.96 0.05", "S 3.23 0.02 1.56", "S 3.19 0.00 -1.53", "Mo 4.85 0.93 -0.01", "Mo -1.66 0.96 0.05", "Mo -3.23 3.74 -0.01", "S -1.63 2.78 1.57", "S -1.60 2.76 -1.53", "Mo 0.00 3.70 0.03", "S 1.63 2.78 1.56", "S 1.60 2.76 -1.53", "Mo 3.23 3.74 -0.01", "Mo -1.62 -4.67 -0.01", "Mo -3.21 -1.85 0.03", "S -1.59 -2.80 1.57", "S -1.59 -2.76 -1.53", "Mo 1.62 -4.67 -0.01", "Mo 0.00 -1.91 0.05", "S 1.59 -2.81 1.56", "S 1.59 -2.76 -1.53", "Mo -4.85 0.93 -0.01", "S -3.23 0.03 1.57", "S -3.19 0.01 -1.53"], "top_of_the_path": ["Ir 0.00 0.07 -0.01", "Mo 3.22 -1.86 0.01", "Mo 2.02 1.14 0.09", "S 3.38 -0.01 1.62", "S 3.34 0.02 -1.54", "Mo 4.98 0.92 0.02", "Mo -2.02 1.14 -0.09", "Mo -3.27 3.83 -0.02", "S -1.69 2.85 1.54", "S -1.68 2.91 -1.61", "Mo 0.00 3.69 0.00", "S 1.68 2.91 1.61", "S 1.69 2.85 -1.54", "Mo 3.27 3.83 0.02", "Mo -1.66 -4.74 0.00", "Mo -3.22 -1.86 -0.01", "S -1.66 -2.87 1.57", "S -1.65 -2.87 -1.58", "Mo 1.66 -4.74 0.00", "Mo 0.00 -2.24 0.00", "S 1.64 -2.87 1.58", "S 1.66 -2.88 -1.57", "Mo -4.98 0.92 -0.02", "S -3.34 0.02 1.54", "S -3.38 -0.01 -1.62"]}, "run_times": ["relaxation with r²SCAN+rVV10 in our DFT code (3 atoms): 6 s on 8 vCPUs (AMD EPYC).", "starting structures, relaxed by the learned potential PET-MAD-S 1.6 (79 atoms): 62 s on 4 vCPUs (AMD EPYC).", "r²SCAN+rVV10 relaxations in our DFT code, with searches for lower electronic states, 19 runs (79 to 80 atoms): 154 to 1,266 s each on 16 vCPUs (AMD EPYC).", "a search for resting places and paths, by the learned potential PET-MAD-S 1.6 (80 atoms): 1,103 s on 8 vCPUs (AMD EPYC).", "r²SCAN+rVV10 climbing elastic band in our DFT code, with a search for lower electronic states at its top, 2 runs (80 atoms): 3,265 to 3,634 s each on 16 vCPUs (AMD EPYC).", "single points in our DFT code, with searches for lower electronic states, by r²SCAN+rVV10, rev-vdW-DF2, RPBE, 5 runs (1 to 80 atoms): 139 to 1,583 s each on 16 vCPUs (AMD EPYC, Intel Xeon 6975P-C).", "HSE06+rVV10 single point in our DFT code, started from r²SCAN+rVV10's, with searches for lower electronic states, 4 runs (1 to 80 atoms): 32 to 140 s each on one H200.", "single points in our DFT code, with searches for lower electronic states, by r²SCAN+rVV10 (79 atoms): 712 s on 16 vCPUs (AMD EPYC).", "r²SCAN+rVV10 relaxation of the solid metal in our DFT code (1 atoms): 9 s on 8 vCPUs (AMD EPYC)."]}